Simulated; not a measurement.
{"formula": "La2Zn4GaGe3", "space_group": "P-4m2", "property": "optical response and colour of a metal", "method": {"name": "r²SCAN", "program": "dft", "known_error": "In our tests on 21 metals, its reflectance near 633 nm missed the measured one by 4 percentage points in the median, but by 19 to 28 in copper, TiN and AuAl₂, and in an earlier test by 38 in VN."}, "notes": ["The spectrum is that of independent particles, without local fields or spin–orbit coupling. The free electrons' damping isn't calculated, but taken as 0.1 eV. The transitions between bands are smeared by 0.1 eV, and their lifetimes, which would smooth peaks and dips, are left out.", "A reflectance is a flat surface's at normal incidence, and the colour is that of its mirror reflection in daylight. They and ε are means over polarisations. The film is free-standing and has that mean ε, and the sunlight is AM1.5G. The sphere is far smaller than the wavelength, and a value for a range is a mean over photon energy. The dip is the lowest clear local minimum from 390 to 750 nm, and its place is only rough.", "r²SCAN misplaces the f levels of La, so the transitions from or to them are unreliable.", "The lowest plasmon is taken as the first energy at which ε₁ rises through zero with an ε₂ under 2, or under 5 if that zero is sharp. The strongest peak of energy loss can lie far higher. Over 8 eV ε₁ often grazes zero, so the plasmon can be many eV wide, and another zero could have counted. Its energy hasn't been tested against measurement."], "values": {"unscreened_plasma_energy_of_free_electrons_eV": 4.05, "least_unscreened_plasma_energy_over_polarisations_eV": 2.05, "polarisation_of_plasmon_and_onset": "across c", "lowest_plasmon_eV": 13.41, "interband_onset_eV": null, "reflectance_percent": {"450 nm": 57, "550 nm": 56, "633 nm": 56, "650 nm": 57}, "permittivity_at_633_nm": {"ε1": 1.9, "ε2": 25}, "dip_in_reflectance": {"wavelength_nm": 410, "reflectance_percent": 55}, "interband_ε2": {"0.5 eV": 41, "0.75 eV": 41, "1 eV": 34, "1.25 eV": 33, "1.5 eV": 29, "2 eV": 25, "3 eV": 19, "5 eV": 7.4}, "colour_CIELAB": {"L*": 80, "a*": 0, "b*": 0, "C*": 0}, "sunlight_absorbed_by_an_opaque_piece_percent": 40, "daylight_through_a_10_nm_film_percent": 18, "width_of_hyperbolic_range_eV": 0.07, "absorption_of_a_small_sphere_in_water_um2_per_um3": {"400 to 700 nm": 12, "700 to 1350 nm": 4.4}, "mean_interband_ε2_from_800_to_2500_nm": 36}, "structure": {"cell": {"a": 4.376, "c": 10.272}, "sites": [["La", "2g", 0, 0.5, 0.2542], ["Zn", "1a", 0, 0, 0], ["Zn", "1b", 0.5, 0.5, 0], ["Zn", "2g", 0, 0.5, 0.627], ["Ga", "1c", 0.5, 0.5, 0.5], ["Ge", "1d", 0, 0, 0.5], ["Ge", "2g", 0, 0.5, 0.8657]], "relaxed_in": "r²SCAN", "starting_structure": "a calculated one from the Alexandria database"}, "ground_state": {"method": "r²SCAN", "program": "dft", "energy_above_hull_meV_per_atom": 15, "magnetic_order": "none"}, "notes_on_the_results": {"notes": ["The free electrons' plasma energy is 4.05 eV (4.7 across c and 2.0 along c). The plasmon is given for light polarised across c, where the crystal conducts best. That polarisation's ε₁ first rises through zero at 1.68 eV, but with an ε₂ of 24 that is too damped to count as a plasmon. The lowest zero that is sharp, or has little loss, is the plasmon at 13.41 eV.", "For light polarised across c, the ε₂ of the transitions between bands is already over 1 at 0.3 eV, the lowest energy that is looked at, so no onset is given. A clear window, in which it stays under 1 just above the plasmon, is looked for only where the plasmon lies under 5 eV.", "At 633 nm, depending on the polarisation, it reflects 55% across c and 58% along c, a contrast of 3 points.", "The absorption of a small sphere of it in water has no strong, clear peak between 0.5 and 5 eV, but rises to 67 μm² per μm³ by 5 eV. The sphere's plasmon needs ε₁ near −3.5 and a small ε₂.", "From 0.40 eV to 0.47 eV the crystal is hyperbolic: ε₁ is negative for one polarisation and positive for another, and in both larger in size than ε₂. The loss matters least at 0.43 eV, where ε is −91 + 79i across c and 31 + 27i along c. Its lower end is set by the positive ε₁, and just beyond it ε is 26 + 27i along c. Its upper end is set by the negative ε₁, and just beyond it ε is −67 + 68i across c."]}, "run_times": {"this_property": ["r²SCAN single point with independent-particle optics (10 atoms, 294 k-points, 147-point k-mesh for the optics, 145 bands, k·p interpolation between the k-points): 83 s on 4 vCPUs (AMD EPYC)."]}}